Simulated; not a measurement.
{"formula": "YHfF7", "space_group": "P2_1", "property": "large polarons", "method": {"name": "r²SCAN, by Fröhlich's model and Feynman's solution of it, from the band masses, the Born charges and the vibrations at Γ", "program": "dft", "known_error": "In our tests on six simple semiconductors and halides, the electrons' coupling lay within 20% of the value that follows from measurements in five (listed by Devreese, arXiv:cond-mat/0004497) and was half of it in CuCl (whose measured phonon we took from memory), and holes, edges of d or f bands and compounds of Pb, Bi or Po weren't tested."}, "notes": ["Spin–orbit coupling is left out. Where an edge is made of the levels of Hf, other than s levels, it can change that carrier's mass severalfold, and the other values change with the mass.", "Masses are in electron masses, at the polar phonons' energy from each band edge, and α is the Fröhlich coupling. The model leaves out short-range forces, which can trap a carrier whatever its α.", "Here k is in the reciprocal vectors of the cell that is given.", "The remaining notes are on the crystal's structure and ground state.", "The gap of a halide in r²SCAN is typically 25 to 35% too narrow, by our tests."], "caution": "Some of these results are doubtful; see the notes after them.", "values": {"electron_frohlich_coupling": 8.26, "electron_polaron_binding_meV": null, "electron_polaron_mass_m_e": null, "hole_frohlich_coupling": 24.2, "hole_polaron_binding_meV": null, "hole_polaron_mass_m_e": null, "mean_longitudinal_polar_phonon_meV": 52}, "structure": {"cell": {"a": 6.021, "b": 5.748, "c": 8.196, "beta": 103.04}, "sites": [["Y", "2a", 0.153, 0, 0.1872], ["Hf", "2a", 0.3154, 0.9922, 0.7256], ["F", "2a", 0.04, 0.2955, 0.0186], ["F", "2a", 0.0686, 0.2299, 0.7086], ["F", "2a", 0.0999, 0.7222, 0.7089], ["F", "2a", 0.2662, -0.0019, 0.4767], ["F", "2a", 0.3629, 0.9898, 0.9748], ["F", "2a", 0.4395, 0.2535, 0.2655], ["F", "2a", 0.4337, 0.729, 0.2546]], "relaxed_in": "r²SCAN", "starting_structure": "a calculated one from the Materials Project"}, "ground_state": {"method": "r²SCAN", "program": "dft", "energy_above_hull_meV_per_atom": 14, "magnetic_order": "none"}, "notes_on_the_results": {"notes": ["ε∞ is 2.19 and ε₀ is 7.44, and 1/ε∞ − 1/ε₀, as a mean over directions, is 0.321. The longitudinal polar modes that screen most lie between 32 and 75 meV.", "Electrons, at Γ: the conductivity mass is 1.9, and α uses ⟨√m⟩² = 2.4. Summed over the polar modes, α is 8.26, and with a mean phonon of 52 meV the length √(ħ/2mω) is 5.5 Å. The polaron is bound by 530 meV, and its mass is 220. With the band's anisotropy, the coupling is taken to add to the polaron's mass as α = 10.03 would in a round band. By direction and band, the masses run from about 1.3 to 16 or more, so one mass stands for them only roughly. The polaron's binding and mass count as no value, since so strongly coupled a carrier may well trap itself and hop, which a large polaron's model doesn't describe.", "Holes, at the zone-boundary point k = (0.5, 0, −0.5): the conductivity mass is 13, and α uses ⟨√m⟩² = 21. Summed over the polar modes, α is 24.18, and with a mean phonon of 52 meV the length √(ħ/2mω) is 1.9 Å. The polaron is bound by 3390 meV, and its mass is 390000. With the band's anisotropy, the coupling is taken to add to the polaron's mass as α = 35.42 would in a round band. By direction and band, the masses run from about 5.0 to 170 or more, so one mass stands for them only roughly. The polaron's binding and mass count as no value, since so strongly coupled a carrier may well trap itself and hop, which a large polaron's model doesn't describe. At Γ the valence bands are within 0.02 eV of this edge, which a parabola with that conductivity mass wouldn't be, so the holes' values are rough."]}, "run_times": {"this_property": ["r²SCAN DFPT Γ-point phonons, permittivity and Born charges with their ground state (18 atoms, 36 k-points, further k-points of its own for the field's response): 5 s on one H100 GPU.", "r²SCAN single point with band energies, 2 runs (18 atoms, 36 k-points, bands at 105 k-points): 18 to 22 s each on 16 vCPUs (AMD EPYC).", "r²SCAN single point with band energies (18 atoms, 36 k-points, bands at 10 k-points): 17 s on 4 vCPUs (AMD EPYC).", "Together these used 12 vCPU-minutes and 5 s of an H100."]}}